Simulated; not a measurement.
{"title": "Dissociative adsorption, on bare Cu(111): Si₂H₆ dissociates at its bond to SiH₃", "sort": "dissociative adsorption", "process": "Steps of this sort occur in chemical vapour and atomic layer deposition. These molecules and this surface are one of many combinations that were calculated for comparison, and need not be a working process.", "equation": "Si₂H₆ → SiH₃* + SiH₃*", "notation": "A star marks what is bound to the surface. SiH₃ is silyl.", "surface": "bare Cu(111)", "molecules": ["Si₂H₆, disilane"], "series": [{"series": "on several surfaces: Si₂H₆ dissociates at its bond to SiH₃", "what_changes": "the surface", "here": "bare Cu(111)"}, {"series": "on bare Cu(111): SiH₃L dissociates at its bond to L", "what_changes": "the ligand L", "here": "SiH₃"}], "method": {"slab": "The slab was cut from the bulk crystal, with 4 atomic layers. The lowest 2 are held at the bulk's places. The cell has r²SCAN+rVV10's own lattice constants. For this record DFT relaxed all but the 32 held atoms of the slab's 64 (Cu₆₄), in a periodic cell of 10.07 by 10.07 Å at 120° (0.88 nm²) that is 25 Å high.", "dft": "Plane-wave PAW DFT in our DFT code, with a cutoff of 510 eV (around which the plane waves fade out), a 4×4 mesh of k-points shifted from Γ by 0.5 and 0.5 of a step, Gaussian smearing of 0.2 eV and a dipole correction. Each gas is one molecule in a box, at the same cutoff. Structures were converged on r²SCAN+rVV10's own forces, to 0.03 eV/Å unless a doubt says otherwise, by our optimiser, in which a learned potential only chooses the next point. Each energy is then a single point with a search for lower electronic states, magnetic ones included. The values in rev-vdW-DF2 and RPBE are such single points on r²SCAN+rVV10's structures, and not those methods' own minima or saddles. RPBE has no dispersion term, so can put a state that dispersion binds, as it does a large adsorbed molecule, far too high.", "search": "Paths were searched with the potential PET-MAD (PET-MAD-S 1.6, learned from r²SCAN without spin), with D3(BJ) added. From 3 choices of reacting atoms it relaxed 199 poses with the bonds half made, tried to climb from 33 of them to saddles, and drove the bonds from 20 other starts, and found 7 paths, repeats included. The choices were of these sorts: over one Cu atom; with the molecule's Si brought to a Cu atom bonded to nine Cu, and its Si to a Cu atom bonded to nine Cu; with only the ligand brought to a Cu atom bonded to nine Cu. A second learned potential made 154 further searches for saddles and relaxed 200 poses of the adsorbed gas. 5 of the lowest paths were then tried in DFT. The record gives one that runs downhill from the gas if there is one, and otherwise the lowest, preferring those without side reactions. Each saddle has a negative curvature in DFT, and was followed down on both sides. A lower path, or another reaction altogether, may exist. Any barrier between the gas and the path's start wasn't searched for in DFT.", "zero_point_terms": "They are harmonic, from the vibrations of 9 atoms at and around the reacting bonds, with all the others held. Each is for r²SCAN+rVV10's own states, and needn't suit a method whose value is between others.", "warnings": "The optimiser's points go through the program's interface for dynamics, which can warn of a trajectory's energy whenever the search jumps to an unrelated structure. A real change of electronic state at a given structure shows against its single point, and is then listed as a doubt."}, "known_errors": ["This sort of step missed our check against measurements. Against 10 barriers from the gas to the dissociation of H₂, CH₄ and NH₃ on elemental metals, derived from experiments, r²SCAN+rVV10 was off by 0.34 eV on average (55% of their mean size), and too low in 9. Of 24 differences over 0.3 eV between those cases, r²SCAN+rVV10 had the right sign in 24, and was off by 0.26 eV (35%) on average. Most of the references are for a rigid face, where ours relaxes. That of H₂ on Ru is on the way in from the gas, where ours is a later saddle. No precursor was checked.", "In 97 random steps of this kind, searched with one potential, a second search with twice the tries found a path more than 0.1 eV lower, or one with no barrier, in 16, where barriers averaged 0.9 eV. Three slower ones hadn't ended, and neither search can find a mechanism that wasn't among its routes.", "On our structures, mostly of non-metals, VASP's single points repeated 133 of r²SCAN+rVV10's barriers to 0.008 eV on average (1% of their mean size), and 159 reaction energies to 0.012 eV (1%). A finer k-mesh moved such values by under 0.01 eV on average (under 1%), and by 0.17 eV at most.", "Energies are electronic ones, extrapolated to no smearing, with no zero-point, thermal or entropy terms and no spin–orbit coupling. They hold for this slab and coverage, and the slab's size wasn't varied for this case."], "doubts": ["Some of these results are doubtful; see the notes after them."], "reacting_bonds": {"site_and_mechanism": "over one Cu atom", "bonds_to_break": ["Si65–Si69"], "pairs_that_the_search_drew_together": ["Si65–Cu60", "Si69–Cu60"]}, "outcome": "One saddle was found on the path.", "values": [{"quantity": "barrier", "definition": "The energy of the saddle less that of the path's start.", "eV": null, "withheld_because": ["In that adsorbed state the molecule has all but split, into two neighbouring SiH₃ groups on the metal, with Si–Si at about 2.9 Å."]}, {"quantity": "saddle's energy from the gas", "definition": "The energy of the saddle less that of the reactants apart. It's negative where the saddle lies below the gas's level.", "eV": null, "withheld_because": ["In that adsorbed state the molecule has all but split, into two neighbouring SiH₃ groups on the metal, with Si–Si at about 2.9 Å."]}, {"quantity": "reverse barrier", "definition": "The energy of the saddle less that of the path's end.", "eV": null, "withheld_because": ["In that adsorbed state the molecule has all but split, into two neighbouring SiH₃ groups on the metal, with Si–Si at about 2.9 Å."]}, {"quantity": "largest rise", "definition": "Each method's own largest rise from one state to a later one, between the reactants and the products, among the states that it calculated. In r²SCAN+rVV10 it's from the path's start to the saddle.", "eV": null, "withheld_because": ["In that adsorbed state the molecule has all but split, into two neighbouring SiH₃ groups on the metal, with Si–Si at about 2.9 Å."]}, {"quantity": "adsorption energy", "definition": "The energy of the path's start less that of the reactants apart. It's negative where the gas binds. Only places near the reacting sites were searched. In that state Si65–Si69 is already 22% longer than in the gas, so the molecule is partly split, and a whole one may bind far less.", "eV": null, "withheld_because": ["In that adsorbed state the molecule has all but split, into two neighbouring SiH₃ groups on the metal, with Si–Si at about 2.9 Å."]}, {"quantity": "reaction energy", "definition": "The energy of the path's end less that of the reactants apart. It's negative where the step releases energy. The product is the minimum in which this path ends, and may not be the lowest.", "eV": {"r²SCAN+rVV10": -1.45, "rev-vdW-DF2": -0.71, "RPBE": 0.51}, "agreement": "The slab's 2 methods with dispersion agree on the sign, and span 0.74 eV, or 51% of r²SCAN+rVV10's value. RPBE, without dispersion, has the opposite sign to r²SCAN+rVV10.", "zero_point_term_to_add_eV": {"r²SCAN+rVV10": -0.07}}, {"quantity": "reaction energy to the lowest product found", "definition": "The same equation's energy, to the lowest product of a separate search over sites and conformers, which a learned potential proposed and DFT relaxed. No path to that product was calculated. This case's series take this value. Its route or site, before it relaxed: with the molecule's Si brought to a Cu atom bonded to nine Cu, and its Si to a Cu atom bonded to nine Cu. In it Si65 is bonded to H67, H68, H66, Cu61, Cu60 and Cu64; Si69 is bonded to H71, H72, H70, Cu58, Cu54 and Cu59.", "eV": {"r²SCAN+rVV10": -1.7, "rev-vdW-DF2": -1.16, "RPBE": -0.1}, "agreement": "The slab's 2 methods with dispersion agree on the sign, and span 0.54 eV, or 32% of r²SCAN+rVV10's value. RPBE, without dispersion, has the same sign as r²SCAN+rVV10."}], "notes": ["In the potential, 1 of the 7 paths that were found reached the product with no saddle.", "No rate is given, since the barrier or the vibrations that were calculated don't support one."], "states": {"about": "All of these are r²SCAN+rVV10's, unless a key names another method. An atom's number is its place in the cell, and a bonded neighbour is any atom within about 1.3 times the sum of the covalent radii, which at a saddle can be a mere contact. Energies count from the surface before the step, with any arriving gas far away. An imaginary wavenumber is from DFT's curvature along a direction that the optimiser's model gave, so its size is a lower limit. Stiff vibrations are the harmonic ones above 1300 cm⁻¹, of the atoms around the reacting bonds alone. Bader's charges are left out where their basins were doubtful, and on a slab with covalent bonds between like atoms, where their signs can mislead. Löwdin's are on another scale, and are too positive by the electrons that their orbitals miss, as their mean shows. Where a molecule has no bound empty level, its LUMO is a state of its box. A d band's centre is taken from 10 eV below the Fermi level to 5 eV above. The dipole is the whole cell's, and is positive where its positive end is on top.", "in_order": [{"state": "the surface before the step", "is": "a minimum", "bonded_neighbours_Å": {"Cu60": "9 Cu at 2.50 to 2.52"}, "bader_charges_e": {"Cu60": -0.03}, "loewdin_charges_e": {"Cu60": 0.2, "mean of all atoms": 0.23}, "work_function_eV": 4.93, "d_band_centres_from_the_fermi_level_eV": {"Cu60": -2.64}, "dipole_e_Å": 0.0}, {"state": "the arriving gas", "is": "a molecule of Si₂H₆", "lengths_Å": {"Si65–Si69": 2.33}, "stiff_vibrations_per_cm": [2207, 2215, 2216, 2216, 2226, 2226], "bonded_neighbours_Å": {"Si65": "H66 1.48, H67 1.48, H68 1.48, Si69 2.33", "Si69": "H72 1.48, H70 1.48, H71 1.48, Si65 2.33"}, "loewdin_charges_e": {"Si65": 0.4, "Si69": 0.4, "mean of all atoms": 0.05}, "homo_lumo_gap_eV": {"r²SCAN+rVV10": 7.19}}, {"state": "the path's start", "is": "a minimum", "energy_eV": -1.5, "lengths_Å": {"Si65–Si69": 2.85, "Si65–Cu60": 2.31, "Si69–Cu60": 2.34}, "stiff_vibrations_per_cm": [1457, 1533, 1735, 2147, 2172, 2179], "bonded_neighbours_Å": {"Cu60": "Si65 2.31, Si69 2.34, 9 Cu at 2.51 to 2.61", "Si65": "H68 1.49, H66 1.57, H67 1.61, Cu60 2.31, Cu56 2.31, Cu57 2.42, Si69 2.85", "Si69": "H71 1.49, H72 1.49, H70 1.63, Cu64 2.32, Cu60 2.34, Si65 2.85"}, "bader_charges_e": {"Cu60": -0.18, "Si65": 1.84, "Si69": 1.93, "sum over the atoms from the gas": -0.03}, "loewdin_charges_e": {"Cu60": 0.51, "Si65": -0.04, "Si69": -0.02, "mean of all atoms": 0.21}, "work_function_eV": 4.49, "dipole_e_Å": 0.22, "other_bonds_since_the_reactants": "Cu56–Si65, Cu56–H67, Cu57–Si65, Cu57–H66, Cu64–Si69 and Cu64–H70 formed"}, {"state": "the saddle", "is": "a saddle", "energy_eV": -1.41, "lengths_Å": {"Si65–Si69": 3.13, "Si65–Cu60": 2.31, "Si69–Cu60": 2.34}, "imaginary_wavenumber_per_cm": 180, "stiff_vibrations_per_cm": [1515, 1556, 1647, 1977, 2178, 2199], "bonded_neighbours_Å": {"Cu60": "Si65 2.31, Si69 2.34, 9 Cu at 2.54 to 2.62", "Si65": "H68 1.48, H66 1.58, H67 1.60, Cu60 2.31, Cu56 2.31, Cu57 2.37", "Si69": "H72 1.49, H71 1.52, H70 1.61, Cu64 2.32, Cu60 2.34, Cu59 2.48"}, "bader_charges_e": {"Cu60": -0.17, "Si65": 1.83, "Si69": 1.88, "sum over the atoms from the gas": -0.08}, "loewdin_charges_e": {"Cu60": 0.53, "Si65": -0.07, "Si69": -0.06, "mean of all atoms": 0.21}, "work_function_eV": 4.38, "dipole_e_Å": 0.28, "other_bonds_since_the_reactants": "Cu56–Si65, Cu56–H67, Cu57–Si65, Cu57–H66, Cu59–Si69, Cu64–Si69 and Cu64–H70 formed"}, {"state": "the path's end", "is": "a minimum", "energy_eV": -1.45, "lengths_Å": {"Si65–Si69": 3.15, "Si65–Cu60": 2.31, "Si69–Cu60": 2.31}, "stiff_vibrations_per_cm": [1588, 1594, 1610, 1619, 2188, 2202], "bonded_neighbours_Å": {"Cu60": "Si65 2.31, Si69 2.31, 9 Cu at 2.56 to 2.62", "Si65": "H68 1.48, H66 1.59, H67 1.60, Cu60 2.31, Cu56 2.33, Cu57 2.34", "Si69": "H72 1.48, H71 1.59, H70 1.59, Cu60 2.31, Cu64 2.33, Cu59 2.34"}, "bader_charges_e": {"Cu60": -0.17, "Si65": 1.83, "Si69": 1.83, "sum over the atoms from the gas": -0.09}, "loewdin_charges_e": {"Cu60": 0.53, "Si65": -0.08, "Si69": -0.07, "mean of all atoms": 0.21}, "work_function_eV": 4.3, "dipole_e_Å": 0.31, "other_bonds_since_the_reactants": "Cu56–Si65, Cu56–H67, Cu57–Si65, Cu57–H66, Cu59–Si69, Cu59–H71, Cu64–Si69 and Cu64–H70 formed"}]}, "structures": {"about": "Positions in Å of the reacting groups and the atoms that hold them, with the vacuum along +z. The slab is periodic in its plane, so two bonded atoms may be printed a cell apart. The minima and saddles are r²SCAN+rVV10's.", "the path's start": "Cu56 3.70 3.59 12.18; Cu57 5.02 5.90 12.22; Cu59 7.54 1.44 12.13; Cu60 6.30 3.63 12.29; Cu64 8.86 3.63 12.19; Si65 4.91 4.29 14.02; H66 4.83 5.85 14.02; H67 3.37 3.87 13.83; H68 5.08 3.96 15.46; Si69 7.68 3.59 14.19; H70 9.26 3.56 13.83; H71 7.55 2.40 15.07; H72 7.66 4.78 15.08", "the saddle": "Cu56 3.70 3.58 12.17; Cu57 5.04 5.90 12.21; Cu59 7.52 1.42 12.18; Cu60 6.29 3.63 12.32; Cu64 8.87 3.67 12.17; Si65 4.89 4.35 14.00; H66 4.71 5.93 13.95; H67 3.36 3.90 13.83; H68 5.07 4.11 15.45; Si69 7.71 3.01 14.07; H70 9.26 3.39 13.82; H71 7.81 1.51 14.32; H72 7.54 3.63 15.41", "the path's end": "Cu56 3.70 3.59 12.19; Cu57 5.04 5.90 12.19; Cu59 7.52 1.38 12.19; Cu60 6.28 3.64 12.31; Cu64 8.86 3.70 12.19; Si65 4.91 4.42 14.00; H66 4.65 5.99 13.90; H67 3.41 3.89 13.88; H68 5.16 4.26 15.45; Si69 7.65 2.87 14.00; H70 9.15 3.40 13.88; H71 7.91 1.30 13.91; H72 7.40 3.04 15.45"}, "notes_on_the_results": {"doubts": ["At the saddle none of the step's own bonds is clearly forming or breaking: each is either well beyond a bond's length or little changed by the unstable mode, in which H71 moves most. So it's either a very loose saddle or that of another motion on the way, such as a group's turning. Values that rest on it are this path's, and a better path may lie lower."]}, "run_times": ["search for the step's paths with the learned potential PET-MAD and D3(BJ) (72 atoms): 1,760 s on 16 vCPUs (Intel Xeon).", "first guesses at the step's saddles with the learned potential PET-MAD and D3(BJ) (72 atoms): 374 s on 16 vCPUs (AMD EPYC).", "searches for saddles and their ends with a learned potential, and not DFT, 3 runs (72 atoms): 13 to 348 s each on one shared H100.", "turning groups about their bonds, with no energies: 2 s on 4 vCPUs (AMD EPYC).", "relaxations with a learned potential, and not DFT, 2 runs (72 atoms): 18 to 42 s each on one shared H100.", "checks of the proposed structures with the learned potential PET-MAD and D3(BJ), 2 runs (72 atoms): 18 to 113 s each on 8 vCPUs (AMD EPYC, Intel Xeon).", "r²SCAN+rVV10 relaxation in our DFT code, with the learned potential PET-MAD choosing the steps, 8 runs (64 to 72 atoms): 72 to 688 s each on 16 vCPUs (AMD EPYC, Intel Xeon).", "r²SCAN+rVV10 single point in our DFT code, with a search for lower electronic states, 11 runs (64 to 72 atoms): 472 to 1,940 s each on 16 vCPUs (AMD EPYC, AMD EPYC 9755, Intel Xeon, Intel Xeon 6975P-C).", "r²SCAN+rVV10 relaxation of a molecule in our DFT code, with the learned potential PET-MAD choosing the steps (8 atoms): 28 s on 8 vCPUs (AMD EPYC).", "r²SCAN+rVV10 single point of a molecule in our DFT code, with a search for lower electronic states (8 atoms): 34 s on 8 vCPUs (AMD EPYC).", "r²SCAN+rVV10 search for saddles and their ends in our DFT code, with the learned potential PET-MAD choosing the steps (72 atoms): 7,570 s on 16 vCPUs (AMD EPYC).", "search for the lowest product with the learned potential PET-MAD and D3(BJ) (72 atoms): 398 s on 16 vCPUs (AMD EPYC).", "rev-vdW-DF2 single point in our DFT code, with a search for lower electronic states, 2 runs (64 to 72 atoms): 382 to 609 s each on 16 vCPUs (AMD EPYC).", "RPBE single point in our DFT code, with a search for lower electronic states, 2 runs (64 to 72 atoms): 287 to 371 s each on 16 vCPUs (AMD EPYC).", "rev-vdW-DF2 single point of a molecule in our DFT code, with a search for lower electronic states (8 atoms): 33 s on 8 vCPUs (Intel Xeon).", "RPBE single point of a molecule in our DFT code, with a search for lower electronic states (8 atoms): 13 s on 8 vCPUs (AMD EPYC).", "rev-vdW-DF2 single points on 3 structures in our DFT code, with a search for lower electronic states (72 atoms): 1,019 s on 16 vCPUs (AMD EPYC).", "RPBE single points on 3 structures in our DFT code, with a search for lower electronic states (72 atoms): 2,344 s on 16 vCPUs (Intel Xeon).", "r²SCAN+rVV10 force constants by finite differences in our DFT code, 4 runs (64 to 72 atoms): 233 to 2,231 s each on 16 vCPUs (AMD EPYC, Intel Xeon).", "r²SCAN+rVV10 force constants by finite differences in our DFT code (8 atoms): 283 s on 8 vCPUs (Intel Xeon)."]}